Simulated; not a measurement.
{"formula": "LiNi(SO4)F", "space_group": "P-1", "property": "lattice thermal conductivity", "of": {"temperature_K": 600}, "method": {"name": "the phonons' Boltzmann equation with three-phonon, four-phonon and isotope scattering but none by spins, and wave-like tunnelling between branches, on forces from r²SCAN+U", "program": "The DFT code, phono3py 4.13 and FourPhonon 1.3, with our own scripts for the force constants", "known_error": "In our tests near 300 K, some in PBEsol, crystals that were too anharmonic for this method or had imaginary modes came out at 0.3 to 4 times the measured value."}, "notes": ["The crystal is taken as perfectly ordered, and any mixing of its elements on one kind of site, as in a solid solution, would usually lower the conductivity, and greatly if their masses differ widely.", "The forces are those of the antiferromagnetic state that was calculated, at 0 K. Heat that the spins carry is left out, and so is their scattering of phonons. That scattering would lower the lattice's part, above all where the spins are disordered. In our test at 300 K, MnF₂, MnO and MnTe, and NiO and Fe₂O₃ with a U, came out at 0.7 to 1.4 times their measured conductivities, but Cr₂O₃ at 3.4 times.", "An element's sites are numbered in the order in which the structure lists them.", "Wavevectors q are in the reciprocal axes of the conventional cell.", "The remaining notes are on the crystal's structure and ground state.", "In our tests on oxides of divalent Mn or Ni, the gap in r²SCAN with a U was mostly too narrow, by up to 1.8 eV.", "r²SCAN+U can choose the wrong magnetic order, or give one to a crystal that really has none."], "caution": "Some of these results are doubtful; see the notes after them.", "values": {"conductivity_W_per_m_K": null}, "structure": {"cell": {"a": 5.122, "b": 5.377, "c": 7.135, "alpha": 106.87, "beta": 107.74, "gamma": 98.75}, "sites": [["Li", "2i", 0.2793, 0.6451, 0.2957], ["Ni", "1a", 0, 0, 0], ["Ni", "1b", 0, 0, 0.5], ["S", "2i", 0.3239, 0.6456, 0.7531], ["O", "2i", 0.0921, 0.6507, 0.8373], ["O", "2i", 0.2849, 0.7875, 0.6006], ["O", "2i", 0.3167, 0.3619, 0.6419], ["O", "2i", 0.3977, 0.2353, 0.0746], ["F", "2i", 0.1238, 0.917, 0.2583]], "relaxed_in": "r²SCAN+U (U = 2.4 eV on Ni)", "starting_structure": "a calculated one from the Open Quantum Materials Database"}, "ground_state": {"method": "r²SCAN+U", "program": "dft", "energy_above_hull_meV_per_atom": 1, "magnetic_order": "antiferromagnetic"}, "notes_on_the_results": {"notes": ["The conductivity isn't settled, since the calculation gives its phonons a mean width of 9.2% of their frequencies, which is too wide for the method, whose limit is 8%. That width may be the method's error, since the crystal has stiff bonds, with phonons up to 1236 cm⁻¹, and where such bonds swing, as in a molecular ion, this method can overstate four-phonon scattering. Without four-phonon scattering, whose calculated rates are unsure once they are so high, the mean width would be 4.5%. The fitted force constants give no imaginary phonon.", "The solution itself came to 1.76 W/(m K), as a mean over directions. That and the figures below may be far off, and count as no values. In our tests, crystals that were too anharmonic mostly came out at 0.4 to 0.9 times their measured conductivities, but CuI at 4 times. The force constants were fitted to the forces in 70 randomly displaced supercells, with Born charges found by perturbation theory with PBEsol+U, on the crystal as relaxed in that, with a U of 6.2 eV on Ni.", "By direction, the solution came to 1.76 W/(m K) along a, 1.85 along b and 1.67 along c, and its principal values are 1.67, 1.72 and 1.88. The lowest lies 13° from c.", "The heat capacity is 3.37 MJ/(m³ K). In displacements as large as classical thermal motion's, the cubic forces are 20% of the harmonic ones. The strongest bonds set that figure, which says little of a loosely held atom. Over all the modes, most of which carry little heat, the phonons' widths are on average 9.2% of their frequencies, and would be 4.5% without four-phonon scattering. Four-phonon collisions make 37% of the scattering of those that carry the heat.", "Half of the heat is carried by phonons below 63 cm⁻¹, and nine tenths below 225, in a spectrum that reaches 1236 and whose widest gap runs from 656 to 994. Half is carried by free paths of over 5.6 nm, in modes that hold 0.71% of the heat capacity. Half is carried by phonons that are faster than 3.0 km/s, and half by those that live longer than 1.8 ps. These medians follow whichever modes still carry the heat, so more scattering can raise them.", "By frequency, in steps of 50 cm⁻¹ from zero, the shares of the heat are 36, 35, 11, 6, 3, 2, 1, 1, 0 and 1%, with 5% above 500. By branch, counted from the lowest at each wavevector, the first 6 carry 24, 31, 18, 4, 3 and 2%, and the other 42 together 18%.", "These are the 8 modes with the largest shares of the heat on this mesh of 441 wavevectors, each with its number of equivalent wavevectors, its frequency, speed and lifetime, and their joint share: branch 3 at q = (0, 0, 1/7), ×2, 41 cm⁻¹, 5.4 km/s, 10 ps, 4.7%; branch 2 at q = (0, 0, 1/7), ×2, 29 cm⁻¹, 3.9 km/s, 10 ps, 2.5%; branch 3 at q = (0, 1/7, −1/7), ×2, 57 cm⁻¹, 5.5 km/s, 3.7 ps, 2.2%; branch 2 at q = (1/9, 0, −1/7), ×2, 30 cm⁻¹, 3.5 km/s, 10 ps, 2.1%; branch 2 at q = (0, 1/7, 0), ×2, 31 cm⁻¹, 3.4 km/s, 8.6 ps, 2.0%; branch 3 at q = (1/9, 0, −1/7), ×2, 52 cm⁻¹, 6.0 km/s, 3.2 ps, 1.9%; branch 2 at q = (0, 1/7, −1/7), ×2, 36 cm⁻¹, 3.7 km/s, 6.5 ps, 1.7%; branch 3 at q = (1/9, 0, 0), ×2, 48 cm⁻¹, 6.0 km/s, 2.8 ps, 1.7%. The modes nearest Γ also stand for the longer waves that the mesh misses, so their shares, and those of the lowest frequencies, depend on the mesh. The four-phonon rates are sampled at random, so the lifetime and share of a mode that is scattered mostly that way can be far off.", "It would be 47% higher without four-phonon scattering, the same with one isotope of each element, and the same by relaxation times, which treat every collision as resisting the flow. Tunnelling between modes gives 37% of it, or 0.66 W/(m K), which is left out of the shares of the heat above. Our own correction for the longest sound waves, which phono3py's mesh samples poorly, gives 10% of the conductivity. In grains of 100 nm, whose walls scatter every phonon, it is 1.63 W/(m K), or 93% as much. That includes 0.66 W/(m K) of tunnelling, which was calculated again with the walls' scattering added to the modes' widths. Of the heat in those grains, tunnelling aside, half is carried below 68 cm⁻¹ and nine tenths below 257, and the lowest three branches carry 70%. With tunnelling, the conductivity within such a grain is 1.66 W/(m K) along a, 1.73 along b and 1.51 along c. Tunnelling isn't calculated again for the mean values without four-phonon scattering and with one isotope of each element, but is held at 0.66 W/(m K).", "By the fitted force constants, the lowest optical mode at Γ is 82 cm⁻¹, with 74% of its kinetic energy on O (33% on O3 and 29% on O2), 13% on S and 12% on F; and the lowest mode of the waves that double the cell, at q = (0, 0, 1/2), is 50 cm⁻¹, with 56% of its kinetic energy on O (32% on O4 and 12% on O1), 18% on Ni (18% on Ni1) and 15% on S. A mode can be low because its atoms are heavy, so these shares needn't show which atom is held most loosely.", "At 600 K its phonons are strongly damped. Heat then also shifts their frequencies, which is left out, and can change the value by a third or more. The widths and the four-phonon share may be too high, and the conductivity too low, since the crystal has stiff bonds, with phonons up to 1236 cm⁻¹, and where such bonds swing, as in a molecular ion, this method can overstate four-phonon scattering.", "A separate calculation of its harmonic spectrum, by frozen waves, found no imaginary mode at its own wavevectors."]}, "run_times": {"this_property": ["Drawing of randomly displaced supercells: 4 s on 4 vCPUs (AMD EPYC).", "r²SCAN+U single point, 74 runs (spin-polarised): from 21 s (96 atoms, 4 k-points) to 92 s (160 atoms, 6 k-points) on 16 vCPUs (AMD EPYC), summing to 54 min.", "PBEsol+U single point, 2 runs (32 atoms, spin-polarised): 9 s (30 k-points) and 29 s (140 k-points) on 16 vCPUs (AMD EPYC).", "PBEsol+U relaxation (32 atoms, 30 k-points, spin-polarised, 6 steps): 26 s on 16 vCPUs (Intel Xeon).", "PBEsol+U single point with band energies, 3 runs (32 atoms, 140 k-points, spin-polarised): from 24 s (bands at 15 k-points) to 57 s (bands at 116 k-points) on 16 vCPUs (AMD EPYC), summing to 2.2 min.", "PBEsol+U DFPT permittivity and Born charges with their ground state (32 atoms, 30 k-points, further k-points of its own for the field's response, spin-polarised): 53 s on 16 vCPUs (AMD EPYC).", "phono3py and FourPhonon, phonon Boltzmann transport with three-phonon scattering and randomly sampled four-phonon processes, after a fit of force constants to given forces (16 atoms, 441 three-phonon q-points): 15 min on 16 vCPUs (AMD EPYC).", "Together these used 19 vCPU-hours."]}}